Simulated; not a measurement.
{"formula": "SnAs2Te4", "space_group": "Cmcm", "property": "optical response and colour of a metal", "method": {"name": "r²SCAN+rVV10", "program": "dft", "known_error": "In our tests on 21 metals, its reflectance near 633 nm missed the measured one by 4 percentage points in the median, but by 19 to 28 in copper, TiN and AuAl₂, and in an earlier test by 38 in VN."}, "notes": ["The spectrum is that of independent particles, without local fields or spin–orbit coupling. The free electrons' damping isn't calculated, but taken as 0.1 eV. The transitions between bands are smeared by 0.1 eV, and their lifetimes, which would smooth peaks and dips, are left out.", "A reflectance is a flat surface's at normal incidence, and the colour is that of its mirror reflection in daylight. They and ε are means over polarisations. The film is free-standing and has that mean ε, and the sunlight is AM1.5G. The sphere is far smaller than the wavelength, and a value for a range is a mean over photon energy."], "caution": "Some of these results are doubtful; see the notes after them.", "structure": {"cell": {"a": 4.14, "b": 13.683, "c": 14.435}, "sites": [["Sn", "4c", 0, 0.0771, 0.25], ["As", "8f", 0, 0.3568, 0.055], ["Te", "4a", 0, 0, 0], ["Te", "4c", 0, 0.4293, 0.25], ["Te", "8f", 0, 0.271, 0.6174]], "relaxed_in": "r²SCAN+rVV10", "starting_structure": "a calculated one from the Alexandria database"}, "values": {"unscreened_plasma_energy_of_free_electrons_eV": null, "polarisation_of_plasmon_and_onset": "none, as they are those of the mean ε", "lowest_plasmon_eV": null, "interband_onset_eV": null, "reflectance_percent": {"450 nm": 71, "550 nm": 71, "633 nm": 71, "650 nm": 71}, "permittivity_at_633_nm": {"ε1": -10, "ε2": 41}, "interband_ε2": {"0.5 eV": 37, "0.75 eV": 63, "1 eV": 57, "1.25 eV": 66, "1.5 eV": 55, "2 eV": 39, "3 eV": 17, "5 eV": 4.0}, "plasmonic_quality_−ε1/ε2_at_633_nm": 0.26, "colour_CIELAB": {"L*": 87, "a*": 1, "b*": 0, "C*": 1}, "sunlight_absorbed_by_an_opaque_piece_percent": 31, "daylight_through_a_10_nm_film_percent": 12, "width_of_hyperbolic_range_eV": 0.0, "absorption_of_a_small_sphere_in_water_um2_per_um3": {"400 to 700 nm": 8.6, "700 to 1350 nm": 1.8}, "mean_interband_ε2_from_800_to_2500_nm": 58}, "ground_state": {"method": "r²SCAN+rVV10", "program": "dft", "energy_above_hull_meV_per_atom": 64, "magnetic_order": "none"}, "notes_on_the_results": {"notes": ["In this method it is a semimetal, whose few free carriers depend on how the Fermi level is smeared. Their plasma energy comes out about 0.3 eV (0.4 along a, 0.4 along b and 0.2 along c), which is too rough to count as a value, and the plasmon gets none either.", "Up to 8 eV, the mean ε₂ of the transitions between bands has a local peak of 66 at 1.2 eV. It is already over 1 at 0.3 eV, the lowest energy that is looked at, so no onset is given.", "At 633 nm, by axis, ε is −23 + 36i along a, −20 + 39i along b and 12 + 48i along c. Depending on the polarisation, it reflects 75% along a, 73% along b and 64% along c, a contrast of 11 points.", "The absorption of a small sphere of it in water has no strong, clear peak between 0.5 and 5 eV, but rises to 126 μm² per μm³ by 5 eV. The sphere's plasmon needs ε₁ near −3.5 and a small ε₂.", "From 1.20 eV to 2.33 eV, ε₁ is negative for one polarisation and positive for another, and that is the widest of several such stretches. But to count as hyperbolic it has to be larger in size than ε₂ in both, and no such range is 0.05 eV wide. Within that stretch it comes nearest at 1.76 eV, where ε is −22 + 48i along a, −15 + 51i along b and 23 + 52i along c.", "The remaining notes are on the crystal's structure and ground state.", "Another structure of this formula, one built by analogy in space group R-3m, lies 33 meV per atom below the crystal.", "The ground state's bands, in r²SCAN+rVV10, touch or overlap only slightly, and that functional can close a real gap."]}, "run_times": {"this_property": ["r²SCAN+rVV10 single point with independent-particle optics (14 atoms, 225 k-points, 219 bands, k·p interpolation between the k-points): 3.9 min on 16 vCPUs (Intel Xeon)."]}}